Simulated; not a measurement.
{"property": "how strain changes a point defect's energies", "host": "B2 RuAl", "formula": "RuAl", "defect": "Cu on a site of Ru", "symbol": "Cu_Ru", "method": "Plane-wave PAW DFT, in a supercell of 128 sites with 6×6×6 k-points, Methfessel–Paxton smearing of 0.2 eV and the defect's own symmetry, at 0 K and without vibrations, dispersion or spin–orbit coupling. It started on that site and was rattled and relaxed, and no other site was searched. PBEsol relaxed the atoms to 0.005 eV/Å without strain, and to 0.01 at each strain of the series. r²SCAN and RPBE each moved the atoms again, without strain. Each method has its own lattice and elastic constants, and its cutoff's middle is 390 eV in PBEsol, 450 eV in r²SCAN and 390 eV in RPBE. Each relaxed cell was searched for lower electronic states of that symmetry. A strained one starts from the unstrained structure and magnetic order, so another form may come lower under strain. Dipoles come from the stress less the perfect supercell's, averaged over the defect's own symmetry.", "known_error": "On about 4×4×4 k-points the main method (PBEsol, or RPBE in Fe, Co and Ni) missed 63 measured volumes of solutes and vacancies in elemental metals by just over 25% of their mean size on average, with every clear sign right, which narrowly fails a mark that was set beforehand. It was worst in iron and for both vacancies that were checked, whose contractions came out about twice the measured ones. No compound was checked. The series' departures from straight lines depend on the k-mesh, and are unsure.", "definitions": "Strain and stress are positive in tension. The conventional cell's a lies along x and its b in the plane of x and y, and tensors are listed as xx, yy, zz, yz, xz and xy. The elastic dipole is minus the formation energy's slope in the strain, with the atoms' chemical potentials fixed. The relaxation volume is that energy's slope in the pressure, where 1 Å³ is 6.24 meV/GPa. It's the crystal's change of volume at a fixed number of sites. An atom's listed neighbours are only its nearest, and may leave out bonds that are over about a tenth longer. Under biaxial strain the crystal is a film on the named plane with a free face, and under uniaxial stress a bar along the named direction with free sides, both by linear elasticity.", "notes": [], "host_crystal": {"space_group": "Pm-3m", "a_b_c_Å": {"PBEsol": [2.976, 2.976, 2.976], "r²SCAN": [2.983, 2.983, 2.983], "RPBE": [3.021, 3.021, 3.021]}, "volume_per_atom_Å3": {"PBEsol": 13.18, "r²SCAN": 13.27, "RPBE": 13.79}, "bulk_modulus_GPa": {"PBEsol": 219, "r²SCAN": 221, "RPBE": 194}, "elastic_constants_in_PBEsol_GPa": {"C11": 337, "C12": 160, "C44": 136}}, "structure_in_PBEsol": {"point_group_within_0.04_Å": "m-3m", "in_words": "One Cu has 8 Al at 2.62 Å and 6 Ru at 2.94 Å, and lies on a site of Ru, which in the perfect crystal has 8 neighbours at a mean 2.58 Å.", "nearest_atoms_Å": ["Cu 0.00 0.00 0.00", "Al 1.52 1.52 1.52", "Al -1.52 1.52 1.52", "Al 1.52 1.52 -1.52", "Al -1.52 1.52 -1.52", "Al -1.52 -1.52 1.52", "Al 1.52 -1.52 1.52", "Al -1.52 -1.52 -1.52", "Al 1.52 -1.52 -1.52", "Ru 0.00 0.00 2.94", "Ru 2.94 0.00 0.00", "Ru -2.94 0.00 0.00", "Ru 0.00 0.00 -2.94", "Ru 0.00 2.94 0.00", "Ru 0.00 -2.94 0.00"]}, "Bader_charges_and_volumes_in_PBEsol": "Cu -0.74 e and 15.1 Å³; the perfect host's Al +1.95 e and 5.3 Å³; the perfect host's Ru -1.95 e and 21.1 Å³", "elastic_dipole_eV": {"PBEsol": [-1.0, -1.0, -1.0, 0.0, 0.0, 0.0], "r²SCAN": [-1.0, -1.0, -1.0, 0.0, 0.0, 0.0], "RPBE": [-0.4, -0.4, -0.4, 0.0, 0.0, 0.0]}, "relaxation_volume_Å3": {"PBEsol": -0.7, "r²SCAN": -0.7, "RPBE": -0.3}, "slopes_of_the_formation_energy": {"meV_per_%_of_biaxial_strain": {"(0 0 1)": {"PBEsol": 10, "r²SCAN": 11, "RPBE": 4}}, "meV_per_%_of_strain_under_uniaxial_stress": {"[1 0 0]": {"PBEsol": 3, "r²SCAN": 4, "RPBE": 1}}}, "agreement_of_the_methods": "Each of the defect's volumes and slopes has 3 methods. Of the 2 that aren't close to zero, they agree on every sign, and their range is a median 56% of the largest size.", "series_in_PBEsol": {"hydrostatic_pressure": {"volume_change_%": [-1.5, 0.0, 1.5], "pressure_GPa": [3.41, 0.0, -3.17], "defect": {"change_in_formation_energy_meV": [-17, 0, 12], "mean_distance_from_Cu_to_its_8_nearest_Al_Å": [2.609, 2.625, 2.641]}}, "biaxial_strain_on_(0 0 1)": {"strain_%": [-2.0, -1.0, 0.0, 1.0, 2.0], "stress_GPa": [-7.35, -3.56, 0.0, 3.35, 6.53], "volume_change_per_unit_strain": 1.05, "defect": {"change_in_formation_energy_meV": [-41, -15, 0, 6, 6], "mean_distance_from_Cu_to_its_8_nearest_Al_Å": [2.601, 2.613, 2.625, 2.637, 2.649]}}, "uniaxial_stress_along_[1 0 0]": {"strain_%": [-1.0, 0.0, 1.0], "stress_GPa": [-2.4, 0.0, 2.28], "volume_change_per_unit_strain": 0.36, "defect": {"change_in_formation_energy_meV": [-5, 0, 2], "mean_distance_from_Cu_to_its_8_nearest_Al_Å": [2.621, 2.625, 2.629]}}}, "run_times": ["PBEsol relaxation, in the DFT code (128 atoms): 31 s on 32 vCPUs (AMD EPYC).", "PBEsol relaxation and search for lower states of the perfect supercell, in the DFT code (128 atoms): 69 s on 32 vCPUs (AMD EPYC).", "PBEsol relaxation and search for lower states, in the DFT code (128 atoms): 489 s on 32 vCPUs (AMD EPYC).", "PBEsol relaxations and searches for lower states under strain of the perfect supercell, in the DFT code, 3 runs (128 atoms): 167 to 805 s each on 32 vCPUs (AMD EPYC).", "PBEsol relaxations and searches for lower states under strain, in the DFT code, 3 runs (128 atoms): 573 to 1,758 s each on 32 vCPUs (AMD EPYC, Intel Xeon).", "r²SCAN relaxation and search for lower states of the perfect supercell, in the DFT code (128 atoms): 114 s on 32 vCPUs (AMD EPYC).", "r²SCAN relaxation and search for lower states, in the DFT code (128 atoms): 563 s on 32 vCPUs (AMD EPYC).", "RPBE relaxation and search for lower states of the perfect supercell, in the DFT code (128 atoms): 80 s on 32 vCPUs (AMD EPYC).", "RPBE relaxation and search for lower states, in the DFT code (128 atoms): 334 s on 32 vCPUs (AMD EPYC)."]}